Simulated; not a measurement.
{"formula": "Cs2NpPu2S6", "space_group": "C2/m", "property": "a calculation that gave no result", "of": {"calculation": "an absorption spectrum", "settings": {"gap": "HSE06", "wavelength": 589, "thickness": 500}}, "method": {"name": "an absorption spectrum, for the crystal as relaxed in r²SCAN+rVV10", "program": "dft"}, "notes": ["The remaining notes are on the crystal's structure and ground state.", "A partly filled 5f shell has several states in r²SCAN, and a calculation can end in one that is up to 0.1 eV per atom above the lowest, with another gap and another ranking of the magnetic orders.", "The ground state's moments on neptunium and plutonium are the spins alone, without the orbital moments that spin–orbit coupling brings. The real moments on neptunium and plutonium, and their order, may be quite different, or they may vanish.", "With moments on an open 5f shell, the gap in r²SCAN+rVV10 was typically one to two thirds of HSE06's in our tests, both without spin–orbit coupling, which may narrow them.", "r²SCAN+rVV10 can choose the wrong magnetic order, or give one to a crystal that really has none."], "caution": "The crystal's structure or ground state is in some doubt; see the notes after the results.", "structure": {"cell": {"a": 7.072, "b": 12.322, "c": 8.461, "beta": 106.48}, "sites": [["Cs", "4g", 0, 0.1687, 0], ["Np", "2c", 0, 0, 0.5], ["Pu", "4h", 0, 0.3341, 0.5], ["S", "4i", 0.2644, 0, 0.3213], ["S", "8j", 0.2217, 0.163, 0.6776]], "relaxed_in": "r²SCAN+rVV10", "starting_structure": "a calculated one from the Alexandria database"}, "ground_state": {"method": "r²SCAN+rVV10", "program": "dft", "energy_above_hull_meV_per_atom": 0, "magnetic_order": "ferromagnetic", "kind_of_order_is_decided_in_this_method": false}, "notes_on_the_results": {"notes": ["The electrons settled in another state when the spectrum was calculated.", "The remaining notes are on the crystal's structure and ground state.", "The magnetic order is undecided, since the runs disagree on how the lowest states rank.", "The magnetic order is in doubt, since the runs that ranked the orders may have filled the orbitals differently."]}, "run_times": {"this_calculation": ["r²SCAN+rVV10 single point with independent-particle optics (11 atoms, 108 k-points, 1 k-point for the optics, 55 empty bands, spin-polarised): 6.4 min on 16 vCPUs (AMD EPYC)."]}}